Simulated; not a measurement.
{"formula": "ScMg2Al", "space_group": "Cmcm", "property": "relaxed structure and formation energy", "method": {"name": "r²SCAN", "program": "dft", "known_error": "On alloys and other crystals with few anions or none in our tests, it missed measured formation enthalpies by 0.05 eV per atom and volumes by 1.5% on average. Its competing phases and elements may have used any of our builds. Put on one zero, their energies agreed within 0.13 meV per atom in nine of ten, but about one magnetic run in fifty ended in another state."}, "notes": ["A learned potential took the relaxation's first steps, and DFT finished it. No distortion of lower symmetry was looked for, except any that an order of spins or orbitals brings, so the crystal may be unstable against one.", "The hull is built from a list of measured and predicted phases of these elements, in the same method. Most of those were relaxed by a learned potential and then loosely by DFT, which in a few left the potential's cell as it was.", "In our tests the cohesive energies of 22 transition metals missed by 0.4 eV per atom on average, and a compound carries its elements' errors in proportion.", "The states at the Fermi level are averaged over about 0.1 eV.", "The formation energy is relative to hcp Sc (ferromagnetic in r²SCAN, unlike the real metal; the moments lower that metal by about 40 meV per Sc atom), hcp Mg and fcc Al."], "values": {"formation_energy_eV_per_atom": -0.198, "energy_above_hull_meV_per_atom": 41, "cohesive_energy_eV_per_atom": 2.96, "band_gap_eV": 0.0, "states_at_fermi_level_per_eV_per_atom": 0.57, "unenhanced_sommerfeld_coefficient_mJ_per_K2_per_mol_of_atoms": 1.34, "density_g_per_cm3": 2.45, "volume_Å3_per_atom": 20.43, "magnetic_order": "none", "dimensions_of_bonding": 3, "is_polar": false, "nearest_neighbours_Å": {"Sc–Al": 2.96, "Mg–Mg": 2.98}, "neighbours": {"Sc": "4 Al (2 at 2.96 and 2 at 3.03 Å) and 8 Mg (4 at 3.08, 2 at 3.09 and 2 at 3.23 Å) [anticuboctahedron]", "Mg": "4 Mg (2 at 2.98, 1 at 3.01 and 1 at 3.05 Å), 4 Al (2 at 3.03, 1 at 3.13 and 1 at 3.19 Å) and 4 Sc (2 at 3.08, 1 at 3.09 and 1 at 3.23 Å) [anticuboctahedron]", "Al": "4 Sc (2 at 2.96 and 2 at 3.03 Å) and 8 Mg (4 at 3.03, 2 at 3.13 and 2 at 3.19 Å) [anticuboctahedron]"}, "lowest_mixture_of_other_formulas": [{"formula": "ScAl", "space_group": "Pbam", "share_of_atoms": 0.5, "formation_energy_eV_per_atom": -0.479, "structure_is_from": "OQMD"}, {"formula": "Mg", "share_of_atoms": 0.5}], "energy_above_that_mixture_meV_per_atom": 41}, "structure": {"cell": {"a": 6.061, "b": 11.093, "c": 4.861}, "sites": [["Sc", "4c", 0, 0.1788, 0.25], ["Mg", "8g", 0.2487, 0.4219, 0.25], ["Al", "4c", 0, 0.6695, 0.25]], "relaxed_in": "r²SCAN", "before_relaxation": {"source": "a calculated one from the Open Quantum Materials Database", "space_group": "Cmcm", "cell": {"a": 6.067, "b": 11.114, "c": 4.864}, "sites": [["Sc", "4c", 0, 0.1786, 0.25], ["Mg", "8g", 0.2486, 0.4218, 0.25], ["Al", "4c", 0, 0.6708, 0.25]]}}, "notes_on_the_results": {"notes": ["Another structure of this formula, one from Alexandria in space group Pmmm, lies 2 meV per atom below the crystal, which counts as a tie, and has nearly the same volume.", "No lower state came from starting with parallel or opposed spins."]}, "run_times": {"relaxation_and_ground_state": ["The learned potential PET-MAD, first guess at the structure, which DFT may not use (8 atoms): 9 s on 4 vCPUs (AMD EPYC).", "r²SCAN single point, 8 runs (8 atoms): from 7 s (252 k-points, light settings) to 18 s (576 k-points) on 4 vCPUs (AMD EPYC), summing to 85 s.", "r²SCAN single point, 4 runs (16 atoms, spin-polarised, light settings): from 9 s (96 k-points) to 11 s (126 k-points) on 16 vCPUs (AMD EPYC), summing to 40 s.", "r²SCAN relaxation (8 atoms, 252 k-points, 6 steps): 9 s on 16 vCPUs (AMD EPYC).", "r²SCAN single point with band energies (8 atoms, 256 k-points, bands at 218 k-points): 8 s on 16 vCPUs (AMD EPYC).", "Together these used 21 vCPU-minutes."]}}